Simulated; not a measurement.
{"formula": "CoGaRhO4", "space_group": "P4_122", "property": "refractive index and optical absorption", "method": {"name": "r²SCAN+U by independent particles, moved to HSE06's gap, without excitons, local fields, phonons or spin–orbit coupling", "program": "dft", "known_error": "We have no test on magnets, and in our tests on 54 other crystals with direct gaps over 1.2 eV, it missed the refractive index measured below the gap by 3% on average."}, "notes": ["In a magnet one shift for all transitions is crude, and those within an ion's own shell, which colour many such crystals, are missing.", "The onsets share the error of HSE06's gap. In our tests on 44 magnetic insulators of 3d metals, HSE06 missed the measured gap, mostly an edge of absorption, by 0.7 eV on average, and was usually too wide.", "The remaining notes are on the crystal's structure and ground state.", "In our tests on oxides, the gap in r²SCAN with a U missed measured ones by 0.5 eV on average, and was about as often too wide as too narrow.", "r²SCAN+U can choose the wrong magnetic order, or give one to a crystal that really has none."], "caution": "Some of these results are doubtful; see the notes after them.", "values": {"refractive_index_at_long_wavelengths": 2.26, "electronic_permittivity": 5.11, "refractive_index_at_589_nm": 2.36, "refractive_index_at_589_nm_by_polarisation": {"across c": 2.36, "along c": 2.37}, "birefringence_at_long_wavelengths": 0.006, "birefringence_at_589_nm": 0.013, "abbe_number": null, "onset_of_direct_absorption_at_1_per_μm_eV": 3.19, "onset_above_band_gap_eV": 0.46, "onset_of_direct_absorption_at_10_per_μm_eV": 3.58, "direct_absorption_at_589_nm_per_μm": 0, "efficiency_of_an_ideal_solar_cell_0.5_μm_thick_by_direct_absorption_percent": 3.2}, "structure": {"cell": {"a": 5.941, "c": 8.427}, "sites": [["Co", "4a", 0, 0.2416, 0], ["Ga", "4c", 0.2531, 0.2531, 0.375], ["Rh", "4b", 0.5, 0.2456, 0], ["O", "8d", 0.004, 0.2554, 0.7509], ["O", "8d", 0.2539, 0.4901, 0.993]], "relaxed_in": "r²SCAN+U (U = 2.3 eV on Co)", "starting_structure": "a calculated one from the Open Quantum Materials Database"}, "ground_state": {"method": "r²SCAN+U", "program": "dft", "energy_above_hull_meV_per_atom": 33, "magnetic_order": "antiferromagnetic"}, "notes_on_the_results": {"notes": ["Those differ slightly, which adds to the error of any difference between the runs, and can by itself fail a check.", "Every transition is moved up by 1.21 eV, which makes the least direct gap 2.73 eV, as in HSE06. That is also its band gap. The spectrum's run in the DFT code moved the transitions up by 1.38 eV, and our own script moved them from there to HSE06's direct gap, keeping their dipoles and finding the change in ε₁ by the Kramers–Kronig relation.", "The transition across r²SCAN+U's least direct gap is weak: its Kane energy 2|p|²/m is 0.01 eV, as a mean over polarisations (0.00 across c and 0.04 along c). No transition at that point up to 3.0 eV higher has a mean Kane energy of 1 eV.", "Direct absorption that is under 1 per μm, but can still matter in a thick piece, begins at the least direct gap of 2.73 eV.", "Some polarisation reaches 1 per μm at 3.17 eV, and at 3.26 eV all of them do, a spread of 0.09 eV. By axis, it is first reached at 3.17 eV across c and 3.26 eV along c.", "Up to 10 eV, the mean ε₂, smoothed by 0.1 eV, has peaks of 4.1 at 4.1 eV and 6.8 at 6.8 eV.", "The mean index rises by 0.0926 from 656 to 486 nm, for an Abbe number of 14.7, which doesn't count, since the crystal absorbs at or near those wavelengths.", "The mean indices, the absorption, its onsets and the efficiency are from n and k averaged over the three principal polarisations, whose permittivities are the eigenvalues of the complex tensor. The electronic permittivity is the mean of those eigenvalues in the static limit, and so needn't be the mean index squared.", "Sunlight (AM1.5G) offers 3.7 mA/cm² above the band gap of 2.73 eV, of which a film 500 nm thick on a mirror, with no reflection at its front, absorbs 1.4. With only the radiative loss of a perfect absorber with that gap, a film's efficiency would be 3.2%.", "The HSE06 gap to which the spectrum is moved is itself unsure. Another state of the electrons lies only 1.2 meV per atom above the one that is taken, and has a gap of about 2.9 eV, so the shift hangs on a very small difference in energy."]}, "run_times": {"this_property": ["HSE06 single point with band energies (56 atoms, 8 k-points, bands at 3 k-points, spin-polarised): 2.6 min on 32 vCPUs (Intel Xeon).", "PBEsol+U single point (56 atoms, 4 k-points, spin-polarised): 75 s on 4 vCPUs (Intel Xeon).", "PBEsol+U single point (56 atoms, 4 k-points, spin-polarised): 17 s on 16 vCPUs (Intel Xeon).", "PBEsol+U search for the lowest filling of the orbitals (56 atoms, 4 k-points, spin-polarised, light settings): 3.9 min on 16 vCPUs (Intel Xeon).", "HSE06 single point with band energies (56 atoms, 8 k-points, bands at 3 k-points, spin-polarised): 5.2 min on 32 vCPUs (Intel Xeon).", "r²SCAN+U single point with independent-particle optics (56 atoms, 96 k-points, 48-point k-mesh for the optics, 505 bands, k·p interpolation between the k-points, spin-polarised): 3.1 min on 16 vCPUs (AMD EPYC).", "r²SCAN+U single point with independent-particle optics (56 atoms, 96 k-points, 1 k-point for the optics, 154 empty bands, spin-polarised): 2.2 min on 16 vCPUs (AMD EPYC).", "Together these used 6.8 vCPU-hours.", "Of these, the runs added for a hybrid functional (methods run: HSE06, PBEsol+U) used 5.4 vCPU-hours.", "Of these, the runs added for an absorption spectrum (methods run: r²SCAN+U) used 85 vCPU-minutes.", "A calculation may also rest on runs that weren't added for it."]}}